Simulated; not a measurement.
{"material": "amorphous SiO₂/largely crystalline HfO₂ with an oxide layer of 50% Mo and 50% Tm", "family": "dipole layers between amorphous silica and largely crystalline hafnia", "design": {"dopant": "Mo", "codopant": "Tm", "share": 50}, "added_cations_1e14_per_cm2": {"Mo": 3.63, "Tm": 3.63}, "method": "Learned potentials made this structure. NEP89 quenched the two films, and PET-MAD relaxed them, and then, with every mass set to 25 u, melted the middle of the stack at 5000 K, held it at 3200 K for 4.5 ps, cooled it to 1400 K in 9 ps and then to 100 K, and relaxed it. r²SCAN in our DFT code at 500 eV (PAW, Γ point, dipole correction) then relaxed it for up to 12 steps, towards 0.12 eV/Å. Atoms tagged 0 stayed where the potentials put them, and those tagged 2 moved as one body. The undoped stacks' and crystalline oxides' values were calculated beforehand in our DFT code, with the same PAW files. A threshold shift is the vacuum step of a blank, which is the same stack with a layer of HfO₂, less this stack's. The learned potential is poor for open 4f shells, so it melted Lu in place of Tm, and only the DFT relaxation tells the two apart. There Tm is trivalent, with its 4f electrons held in the core, so their levels are left out of the gap.", "check_against_measurements": "This method missed its check: for six elements, differences between mean shifts were 0.32 V off, where 0.25 was allowed and predicting no change gives 0.44. That supports a large change's direction, and not its size. The other quantities are unchecked. No measured shift was compared for Mo. No measured shift was compared for Tm.", "limits": "There is no silicon channel, gate metal or fixed charge, and the layer was put at the interface by hand. The potentials have no explicit long-range electrostatics. PET-MAD's energies favour large dipoles more than r²SCAN's do, so it probably exaggerates differences between layers. The slab's free faces can set its gap. The melt's height is fixed by an assumed volume for each oxide, which the added thickness mostly repeats.", "note": "This is one small glass. Its step scatters from glass to glass by 0.6 to 1.2 V, depending on the layer, so only the mean of many is a prediction. A state's shares are as our DFT code divides it among the atoms, and another division would give other shares.", "caution": "Some of these results are doubtful; see the notes after them.", "zero_of_the_shifts": "The blank only adds HfO₂ to HfO₂, which should shift nothing, yet its vacuum step lies 0.26 ± 0.05 V from that of the stack with no layer, for an unknown cause. So the zero of these shifts is unsure by about that much, and those from the blank were mostly more negative than the measured ones. This layer's mean shift is negative from the blank and positive from the stack with no layer, so the calculation doesn't show which way it moves a threshold.", "threshold_shift_of_all_cells_V": {"mean": -0.023, "standard_error": 0.073, "cells": 126, "mean_from_the_stack_with_no_layer": 0.239}, "r2SCAN": {"vacuum_step_hafnia_less_silica_eV": -1.425, "slab_gap_eV": 1.749, "highest_filled_state_shares": {"O": 0.93, "Si": 0.07, "Hf": 0.0, "Tm": 0.0, "Mo": 0.0}, "lowest_empty_state_shares": {"O": 0.37, "Si": 0.0, "Hf": 0.02, "Tm": 0.02, "Mo": 0.59}, "threshold_shift_V": 0.475, "largest_force_left_eV_per_angstrom": 0.048, "dopants": {"Mo": {"effective_coordination_number": 4.23, "oxygen_bond_angstrom": 1.798, "share_of_its_oxygens_on_Si": 0.22, "share_of_its_oxygens_on_Hf": 0.33}, "Tm": {"effective_coordination_number": 4.88, "oxygen_bond_angstrom": 2.199, "share_of_its_oxygens_on_Si": 0.28, "share_of_its_oxygens_on_Hf": 0.33}}, "Si_O_Si_bridges": 43, "oxygens_on_one_Si": 9, "O_O_bonds": 0}, "structure_from_the_learned_potentials": {"cell_angstrom": [10.5, 10.5, 30.0], "elements": "O O O O Si O O Si O O O Si O O Si O O Si O O O O O O O O O O Si O Si O Si O O Si O Si O O O O Si O Si O O Si O O Si Si Si O O Si O O O O O Si Si O Si Si O Si Si Si O O O O O O O O O O Hf Hf Hf Hf Hf O Hf O O Hf Hf O O O O O O O O Hf O O O Hf Hf O Hf O O Hf Hf O Hf O O Hf O O O O O O Hf O O Hf Hf Hf O O Hf Hf Hf O Hf O O O O O O O O O O Tm O O Tm O O Tm Mo O O O O O Mo O Mo O Mo O O O O Tm O O", "tags": "01000010101100001000110010110110011101110110101010101000111111100011011021212121222121112212122222112212122111122221211112211211211122221111122111111111111111111111111111", "positions_angstrom": [[1.927, 1.31, 7.67], [3.829, 8.46, 12.25], [3.949, 4.829, 5.898], [0.362, 1.265, 5.549], [1.901, 1.433, 6.037], [4.692, 8.739, 5.414], [6.1, 5.132, 12.994], [2.369, 4.428, 6.028], [9.064, 5.029, 16.963], [0.579, 6.617, 7.472], [0.453, 6.592, 12.005], [5.192, 4.86, 11.686], [9.398, 4.539, 7.25], [5.057, 4.369, 8.099], [8.849, 8.543, 6.094], [2.846, 0.21, 5.522], [3.434, 1.356, 13.764], [0.757, 1.27, 8.786], [10.086, 7.746, 5.373], [2.122, 8.178, 5.893], [9.533, 9.921, 11.846], [8.466, 6.34, 12.864], [7.41, 8.107, 5.461], [7.438, 3.297, 8.475], [5.378, 2.279, 9.614], [5.612, 6.641, 6.708], [4.614, 8.004, 9.62], [2.212, 7.374, 10.303], [5.364, 5.053, 6.668], [9.671, 1.867, 12.152], [8.537, 0.727, 12.118], [6.166, 9.104, 7.532], [8.04, 3.655, 6.998], [0.528, 2.519, 9.866], [0.355, 5.426, 9.588], [8.386, 7.983, 9.162], [9.86, 1.13, 7.982], [9.91, 9.597, 10.318], [5.197, 1.181, 11.954], [9.849, 4.304, 11.76], [2.357, 2.89, 5.475], [8.445, 9.553, 9.621], [6.974, 6.396, 13.485], [6.804, 4.389, 6.187], [0.132, 2.924, 11.433], [1.598, 4.3, 7.484], [3.394, 6.966, 14.457], [5.981, 8.136, 6.225], [7.529, 1.114, 10.872], [1.528, 5.65, 5.274], [5.945, 1.074, 10.522], [9.491, 1.085, 6.394], [6.036, 3.663, 9.167], [8.904, 10.156, 5.943], [3.611, 9.394, 7.72], [0.962, 7.053, 5.955], [4.199, 3.629, 12.002], [10.167, 7.967, 9.975], [7.536, 6.839, 9.694], [0.663, 10.402, 9.707], [6.21, 4.532, 10.5], [4.356, 8.035, 13.767], [3.731, 7.539, 10.879], [8.875, 8.168, 7.668], [4.966, 9.235, 8.611], [0.256, 5.11, 7.988], [4.23, 6.087, 11.353], [9.939, 5.572, 12.782], [3.306, 9.262, 6.121], [0.731, 6.771, 10.439], [5.472, 10.323, 9.655], [8.444, 2.309, 6.174], [2.57, 6.54, 24.664], [2.587, 0.172, 21.004], [2.566, 1.29, 24.667], [6.187, 4.564, 17.166], [6.068, 8.98, 24.723], [9.567, 5.372, 21.096], [4.315, 1.33, 22.713], [5.679, 9.301, 17.457], [9.569, 5.168, 23.193], [4.318, 2.583, 24.297], [0.819, 7.832, 24.294], [9.586, 4.002, 18.845], [7.817, 7.833, 24.294], [9.72, 2.48, 17.376], [0.633, 6.621, 20.629], [9.534, 2.695, 20.439], [7.817, 1.332, 22.712], [0.818, 2.582, 24.295], [0.924, 1.739, 20.598], [2.569, 8.98, 24.726], [6.145, 7.866, 20.897], [0.82, 4.054, 22.906], [0.814, 1.331, 22.711], [2.568, 3.731, 24.724], [9.567, 6.537, 24.665], [7.815, 6.582, 22.71], [7.844, 5.219, 19.225], [2.556, 9.652, 19.21], [6.066, 6.539, 24.665], [9.568, 3.728, 24.718], [5.849, 0.952, 16.023], [2.57, 10.418, 23.198], [9.518, 9.306, 19.547], [6.068, 1.29, 24.667], [6.068, 5.169, 23.194], [1.064, 0.583, 18.857], [2.574, 2.73, 21.05], [7.838, 6.685, 20.592], [4.229, 1.72, 20.559], [7.818, 9.305, 22.907], [6.068, 10.419, 23.197], [9.569, 8.977, 24.718], [6.069, 3.73, 24.721], [7.776, 1.586, 20.5], [4.316, 6.58, 22.708], [4.082, 8.404, 19.669], [4.441, 5.666, 18.945], [4.129, 3.168, 19.021], [6.019, 5.362, 21.032], [4.318, 4.053, 22.907], [4.318, 7.831, 24.295], [7.894, 0.2, 18.957], [2.55, 5.766, 20.851], [7.818, 2.583, 24.295], [6.06, 9.335, 19.481], [5.989, 4.162, 19.285], [4.318, 9.303, 22.908], [9.489, 7.881, 20.936], [2.609, 4.612, 18.778], [4.448, 6.72, 20.638], [9.57, 10.418, 23.195], [0.822, 9.305, 22.908], [2.568, 5.168, 23.194], [7.818, 4.055, 22.906], [6.13, 0.176, 21.008], [2.207, 4.686, 16.854], [6.038, 2.711, 20.77], [1.116, 8.414, 19.799], [3.347, 1.22, 16.686], [9.568, 1.286, 24.667], [0.817, 6.579, 22.71], [0.131, 5.234, 14.187], [2.826, 0.941, 10.964], [1.64, 6.126, 15.296], [9.594, 0.207, 21.012], [7.671, 0.523, 13.427], [5.69, 0.619, 13.931], [0.799, 0.344, 15.77], [7.829, 8.205, 19.127], [1.276, 1.999, 17.156], [3.206, 2.054, 12.181], [1.558, 2.945, 12.249], [0.379, 7.969, 15.161], [10.304, 8.945, 17.679], [5.976, 7.684, 13.474], [4.513, 9.428, 14.745], [4.366, 10.262, 16.631], [2.98, 9.201, 17.175], [7.575, 4.7, 16.12], [1.151, 3.144, 18.991], [10.28, 9.427, 15.985], [0.586, 5.557, 18.938], [4.372, 0.355, 18.95], [8.634, 10.037, 15.835], [7.252, 6.159, 15.085], [7.844, 1.379, 16.996], [7.712, 3.119, 15.399], [7.47, 2.749, 18.699]]}, "structure_after_r2SCAN": {"cell_angstrom": [10.5, 10.5, 30.0], "elements": "O O O O Si O O Si O O O Si O O Si O O Si O O O O O O O O O O Si O Si O Si O O Si O Si O O O O Si O Si O O Si O O Si Si Si O O Si O O O O O Si Si O Si Si O Si Si Si O O O O O O O O O O Hf Hf Hf Hf Hf O Hf O O Hf Hf O O O O O O O O Hf O O O Hf Hf O Hf O O Hf Hf O Hf O O Hf O O O O O O Hf O O Hf Hf Hf O O Hf Hf Hf O Hf O O O O O O O O O O Tm O O Tm O O Tm Mo O O O O O Mo O Mo O Mo O O O O Tm O O", "tags": "01000010101100001000110010110110011101110110101010101000111111100011011021212121222121112212122222112212122111122221211112211211211122221111122111111111111111111111111111", "positions_angstrom": [[1.927, 1.31, 7.67], [3.88, 8.302, 12.282], [3.949, 4.829, 5.898], [0.362, 1.265, 5.549], [1.901, 1.433, 6.037], [4.692, 8.739, 5.414], [6.003, 4.871, 13.004], [2.369, 4.428, 6.028], [9.044, 4.459, 16.944], [0.579, 6.617, 7.472], [0.367, 6.501, 12.026], [5.141, 4.727, 11.646], [9.398, 4.539, 7.25], [5.057, 4.369, 8.099], [8.849, 8.543, 6.094], [2.846, 0.21, 5.522], [3.484, 1.256, 13.8], [0.757, 1.27, 8.786], [10.086, 7.746, 5.373], [2.122, 8.178, 5.893], [9.548, 9.872, 11.832], [8.408, 6.099, 12.906], [7.41, 8.107, 5.461], [7.438, 3.297, 8.475], [5.389, 2.22, 9.572], [5.612, 6.641, 6.708], [4.568, 7.992, 9.603], [2.187, 7.31, 10.376], [5.364, 5.053, 6.668], [9.642, 1.791, 12.242], [8.515, 0.639, 12.143], [6.166, 9.104, 7.532], [8.04, 3.655, 6.998], [0.542, 2.457, 9.911], [0.339, 5.406, 9.583], [8.369, 7.998, 9.159], [9.86, 1.13, 7.982], [9.928, 9.571, 10.303], [5.204, 1.162, 11.962], [9.84, 4.196, 11.684], [2.357, 2.89, 5.475], [8.466, 9.566, 9.602], [6.928, 6.08, 13.55], [6.804, 4.389, 6.187], [0.122, 2.804, 11.481], [1.598, 4.3, 7.484], [3.413, 6.61, 14.386], [5.981, 8.136, 6.225], [7.538, 1.093, 10.893], [1.528, 5.65, 5.274], [5.958, 1.051, 10.53], [9.491, 1.085, 6.394], [6.029, 3.625, 9.151], [8.904, 10.156, 5.943], [3.611, 9.394, 7.72], [0.962, 7.053, 5.955], [4.074, 3.532, 11.839], [10.158, 7.935, 9.99], [7.474, 6.885, 9.677], [0.673, 10.371, 9.669], [6.221, 4.448, 10.506], [4.353, 7.749, 13.776], [3.737, 7.46, 10.867], [8.875, 8.168, 7.668], [4.966, 9.235, 8.611], [0.256, 5.11, 7.988], [4.252, 5.997, 11.285], [9.902, 5.41, 12.762], [3.306, 9.262, 6.121], [0.696, 6.726, 10.473], [5.492, 10.276, 9.69], [8.444, 2.309, 6.174], [2.613, 5.885, 24.592], [2.638, -0.464, 20.924], [2.609, 0.635, 24.595], [6.195, 3.975, 17.13], [6.111, 8.325, 24.651], [9.632, 4.732, 21.011], [4.358, 0.675, 22.641], [5.752, 8.721, 17.392], [9.612, 4.514, 23.121], [4.361, 1.928, 24.225], [0.862, 7.177, 24.222], [9.629, 3.427, 18.808], [7.86, 7.178, 24.222], [9.757, 1.933, 17.339], [0.676, 6.013, 20.558], [9.559, 2.06, 20.362], [7.86, 0.678, 22.64], [0.861, 1.927, 24.223], [0.96, 1.124, 20.529], [2.612, 8.325, 24.654], [6.188, 7.229, 20.822], [0.863, 3.399, 22.834], [0.857, 0.676, 22.639], [2.611, 3.076, 24.652], [9.61, 5.882, 24.593], [7.858, 5.927, 22.638], [7.872, 4.583, 19.194], [2.579, 9.04, 19.117], [6.109, 5.884, 24.593], [9.611, 3.073, 24.646], [5.886, 0.456, 16.035], [2.613, 9.764, 23.126], [9.551, 8.682, 19.471], [6.111, 0.635, 24.595], [6.111, 4.514, 23.122], [1.158, 0.029, 18.777], [2.61, 2.088, 21.036], [7.879, 6.061, 20.53], [4.254, 1.1, 20.51], [7.861, 8.65, 22.835], [6.111, 9.764, 23.125], [9.612, 8.322, 24.646], [6.112, 3.076, 24.649], [7.809, 0.952, 20.426], [4.359, 5.925, 22.636], [4.111, 7.805, 19.623], [4.486, 5.067, 18.875], [4.142, 2.568, 19.005], [6.045, 4.73, 20.971], [4.361, 3.398, 22.835], [4.361, 7.176, 24.223], [7.957, -0.42, 18.877], [2.587, 5.144, 20.762], [7.861, 1.928, 24.223], [6.106, 8.696, 19.404], [6.014, 3.528, 19.232], [4.361, 8.648, 22.836], [9.533, 7.251, 20.869], [2.653, 4.041, 18.716], [4.486, 6.105, 20.57], [9.613, 9.763, 23.123], [0.865, 8.65, 22.836], [2.611, 4.513, 23.122], [7.86, 3.4, 22.834], [6.176, -0.468, 20.931], [2.24, 4.075, 16.783], [6.07, 2.077, 20.723], [1.146, 7.802, 19.704], [3.387, 0.743, 16.726], [9.611, 0.631, 24.595], [0.86, 5.924, 22.638], [0.113, 4.953, 14.124], [2.823, 0.788, 11.009], [1.709, 5.663, 15.254], [9.642, -0.432, 20.939], [7.615, 0.333, 13.41], [5.606, 0.335, 13.922], [0.848, -0.13, 15.698], [7.876, 7.57, 19.061], [1.338, 1.515, 17.074], [3.199, 1.924, 12.2], [1.538, 2.792, 12.317], [0.466, 7.508, 15.063], [10.352, 8.451, 17.589], [5.976, 7.394, 13.556], [4.457, 9.108, 14.752], [4.424, 9.795, 16.702], [3.036, 8.653, 17.103], [7.566, 4.171, 16.071], [1.199, 2.58, 18.972], [10.341, 8.942, 15.896], [0.621, 4.992, 18.842], [4.427, -0.248, 18.854], [8.689, 9.51, 15.702], [7.212, 5.69, 15.114], [7.9, 0.822, 16.917], [7.708, 2.599, 15.33], [7.471, 2.107, 18.647]]}, "notes_on_the_results": {"known_limit": "Where our DFT code holds a lanthanide's 4f shell in the core, it uses pslibrary's PAW files with an added f projector. That projector was set by agreement with VASP, so a repeat in VASP isn't wholly independent. "}, "run_times": ["melt and quench of 2 cells with the learned potential PET-MAD, 64 runs (170 atoms): 2,460 to 6,256 s each on 4 vCPUs (AMD EPYC, Intel Xeon).", "r²SCAN relaxation in our DFT code, 127 runs (170 atoms): 142 to 1,276 s each on 16 vCPUs (AMD EPYC, Intel Xeon).", "HSE06 single point in our DFT code, 4 runs (170 atoms): 620 to 1,234 s each on 16 vCPUs (AMD EPYC, Intel Xeon)."]}